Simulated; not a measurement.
{"formula": "SnTeSe", "space_group": "Pmn2_1", "property": "plasma frequency and Fermi velocity", "method": {"name": "r²SCAN+rVV10", "program": "The DFT code and BoltzTraP2 26.3.1", "known_error": "In our tests on 28 metals, its plasma frequencies missed the measured ones by 13% in the median and were mostly too high, most of all in the magnets Fe and FeSn, at 1.7 and 2.6 times the measured."}, "notes": ["BoltzTraP2 interpolated the bands from 282 irreducible k-points. The sums over the Fermi surface are at 300 K, without spin–orbit coupling. The plasma frequency is Drude's, unscreened. All electrons are taken to have one mean free path λ, which isn't calculated. Correlations that make electrons heavier are left out."], "caution": "Some of these results are doubtful; see the notes after them.", "structure": {"cell": {"a": 3.98, "b": 6.875, "c": 12.915}, "sites": [["Sn", "2a", 0, 0.0949, 0], ["Sn", "2a", 0, 0.4053, 0.4925], ["Te", "2a", 0, 0.4352, 0.134], ["Te", "2a", 0, 0.7685, 0.8554], ["Se", "2a", 0, 0.0794, 0.6157], ["Se", "2a", 0, 0.7416, 0.3788]], "relaxed_in": "r²SCAN+rVV10", "starting_structure": "a calculated one from the Open Quantum Materials Database"}, "values": {"plasma_frequency_eV": 1.22, "rms_fermi_velocity_1e5_m_per_s": 3.89, "resistivity_times_mean_free_path_1e-16_ohm_m2": 136, "lowest_plasma_frequency_eV": 1.01, "highest_plasma_frequency_eV": 1.55, "resistivity_times_mean_free_path_along_best_axis_1e-16_ohm_m2": 82.7, "resistivity_times_mean_free_path_along_worst_axis_1e-16_ohm_m2": 242}, "ground_state": {"method": "r²SCAN+rVV10", "program": "dft", "energy_above_hull_meV_per_atom": 45, "magnetic_order": "none"}, "notes_on_the_results": {"notes": ["The plasma frequency is 1.55 eV along a, 1.02 along b and 1.01 along c, with a root mean square of 1.22. On their own k-mesh, these sums have 0.11 states per eV and atom at the Fermi level.", "The resistivity times λ is 82.7 × 10⁻¹⁶ Ω m² along a, 172 along c and 242 along b, with a harmonic mean of 136.", "In this method it has few carriers, whose number rests on a slight overlap of the bands, so these figures are only rough.", "The remaining notes are on the crystal's structure and ground state.", "The crystal's relaxation moved far from the starting structure."]}, "run_times": {"this_property": ["r²SCAN+rVV10 single point with band energies, 5 runs (12 atoms, 150 k-points): from 27 s (bands at 50 k-points) to 68 s (bands at 320 k-points) on 16 vCPUs (Intel Xeon), summing to 3.9 min.", "BoltzTraP2, band interpolation and Boltzmann transport, 3 runs (12 atoms): from 2 s (6 bands, 50 irreducible k-points) to 2 s (8 bands, 282 irreducible k-points) on 4 vCPUs (AMD EPYC), summing to 6 s.", "Together these used 63 vCPU-minutes."]}}